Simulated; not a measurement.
{"formula": "Ba5CaMg4", "space_group": "P4/mmm", "property": "electric field gradients and quadrupole couplings", "method": {"name": "r²SCAN", "program": "dft", "known_error": "In our tests on 74 crystals, 83 quadrupole couplings of various elements lay typically 10% from the measured ones, and within 25% four times in five, though small ones can be far off."}, "notes": ["The gradients are for atoms at rest. Vzz is the tensor's principal value of largest size. A coupling is the size of eQVzz/h, for the isotope's tabulated quadrupole moment Q (Stone, IAEA, INDC(NDS)-0833, 2021). A site's number counts its element's sites in the structure's order."], "caution": "Some of these results are doubtful; see the notes after them.", "values": {"sites": {"Ba1": {"Vzz_1e21_V_per_m2": -0.31, "asymmetry": 0.0, "isotope": "137Ba", "quadrupole_coupling_size_MHz": 1.79, "highest_NQR_line_MHz": 0.893}, "Ba2": {"Vzz_1e21_V_per_m2": -0.7, "asymmetry": 0.0, "isotope": "137Ba", "quadrupole_coupling_size_MHz": 3.99, "highest_NQR_line_MHz": 1.99}, "Ba3": {"Vzz_1e21_V_per_m2": -1.63, "asymmetry": 0.0, "isotope": "137Ba", "quadrupole_coupling_size_MHz": 9.27, "highest_NQR_line_MHz": 4.64}, "Ca": {"Vzz_1e21_V_per_m2": 0.39, "asymmetry": 0.0, "isotope": "43Ca", "quadrupole_coupling_size_MHz": 0.388, "highest_NQR_line_MHz": 0.083}, "Mg1": {"Vzz_1e21_V_per_m2": -0.06, "asymmetry": 0.0, "Vzz_axis": "along c", "isotope": "25Mg", "quadrupole_coupling_size_MHz": 0.311, "highest_NQR_line_MHz": 0.093}, "Mg2": {"Vzz_1e21_V_per_m2": 0.08, "asymmetry": 0.0, "Vzz_axis": "along c", "isotope": "25Mg", "quadrupole_coupling_size_MHz": 0.401, "highest_NQR_line_MHz": 0.12}}}, "structure": {"cell": {"a": 4.362, "c": 23.426}, "sites": [["Ba", "1a", 0, 0, 0], ["Ba", "2g", 0, 0, 0.189], ["Ba", "2g", 0, 0, 0.3752], ["Ca", "1d", 0.5, 0.5, 0.5], ["Mg", "2h", 0.5, 0.5, 0.0935], ["Mg", "2h", 0.5, 0.5, 0.2837]], "relaxed_in": "r²SCAN", "starting_structure": "a calculated one from the Alexandria database"}, "ground_state": {"method": "r²SCAN", "program": "dft", "energy_above_hull_meV_per_atom": 31, "magnetic_order": "none"}, "notes_on_the_results": {"notes": ["At Mg1, a coarser mesh of k-points changes the gradient by 8%.", "At Ba1, Ba2, Ba3 and Ca, a coarser mesh of k-points may change the gradient by up to a quarter, or by 0.04 × 10²¹ V/m² where it is small."]}, "run_times": {"this_property": ["r²SCAN single point with electric field gradients, 2 runs (10 atoms): 10 s (484 k-points) and 17 s (900 k-points) on 16 vCPUs (AMD EPYC)."]}}